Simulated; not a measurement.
{"formula": "Sr4CaFe5O15", "space_group": "P4/m", "property": "band gap", "method": {"name": "HSE06, without phonons or spin–orbit coupling", "program": "dft", "known_error": "In our tests HSE06 and r²SCAN disagreed on which magnets are half-metals, as on Co₂MnSi and Co₂FeSi, and we have no test of one spin's gap against measurement."}, "notes": ["HSE06 exaggerates a metal's splitting of the spins, and can make a half-metal of one that really has no such gap, or no moments.", "The calculation keeps the crystal's symmetry, so it could miss a gap that needs orbitals or charges to order, or atoms to pair.", "The remaining notes are on the crystal's structure and ground state.", "r²SCAN+U can choose the wrong magnetic order, or give one to a crystal that really has none."], "caution": "The crystal's structure or ground state is in some doubt; see the notes after the results.", "values": {"band_gap_eV": 0.0, "gap_of_one_spin_eV": 1.84, "sizes_of_the_largest_moments_within_atomic_spheres_μB": {"Fe": 3.55}}, "structure": {"cell": {"a": 8.58, "c": 3.834}, "sites": [["Sr", "4j", 0.1993, 0.3996, 0], ["Ca", "1a", 0, 0, 0], ["Fe", "1d", 0.5, 0.5, 0.5], ["Fe", "4k", 0.0995, 0.702, 0.5], ["O", "1c", 0.5, 0.5, 0], ["O", "2f", 0, 0.5, 0.5], ["O", "4j", 0.0983, 0.7051, 0], ["O", "4k", 0.0976, 0.1962, 0.5], ["O", "4k", 0.2997, 0.6025, 0.5]], "relaxed_in": "r²SCAN+U (U = 2.5 eV on Fe)", "starting_structure": "a calculated one from the Materials Project"}, "ground_state": {"method": "r²SCAN+U", "program": "dft", "energy_above_hull_meV_per_atom": 10, "band_gap_eV": 0.0, "magnetic_order": "ferromagnetic"}, "notes_on_the_results": {"notes": ["It is a half-metal in HSE06: the minority spin has a gap of 1.84 eV, with the Fermi level about 0.8 eV above the gap's lower edge.", "In r²SCAN+U it is a half-metal too.", "The remaining notes are on the crystal's structure and ground state.", "The Fe ions lie on a symmetry axis and, by a rough count from the net moment, may have their d level partly filled, and no run started from a Jahn–Teller distortion that alternates from ion to ion. So r²SCAN+U could have missed a gap that needs such a distortion, or an order of the orbitals or charges.", "The crystal comes out as a metal with its U, which suits insulators: a U favours moments, and an order of charges or orbitals that would open a gap can be missed."]}, "run_times": {"this_property": ["HSE06 single point with band energies (25 atoms, 64 k-points, bands at 6 k-points, spin-polarised): 13 min on 16 vCPUs (AMD EPYC).", "HSE06 single point with band energies (25 atoms, 64 k-points, bands at 6 k-points, spin-polarised): 7.2 min on 32 vCPUs (AMD EPYC).", "PBEsol+U single point, 6 runs (25 atoms, 8 k-points, spin-polarised): 13 to 25 s each on 4 vCPUs (AMD EPYC), summing to 1.9 min.", "PBEsol+U search for the lowest filling of the orbitals (25 atoms, 8 k-points, spin-polarised, light settings): 2.4 min on 4 vCPUs (AMD EPYC).", "Together these used 7.6 vCPU-hours."]}}